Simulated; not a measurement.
{"formula": "SrMoO4", "space_group": "I4_1/a", "property": "Seebeck coefficient against doping and temperature", "of": {"carriers": "electrons"}, "method": {"name": "Boltzmann equation at a constant relaxation time, on HSE06's bands with spin–orbit coupling, as our own script fitted them to its levels and r²SCAN's", "program": "The DFT code and BoltzTraP2 26.3.1", "known_error": "In our only tests with gaps over 1 eV in r²SCAN, on three oxides and TiCoSb, whose gaps reach 2.2 eV, it fell short of all 14 measured coefficients, typically by a third."}, "notes": ["BoltzTraP2 interpolated the bands from 60 k-points that symmetry leaves distinct, and misses further points near the edges by about 2 meV.", "Each mass is that of one parabolic band with as many electrons and the same conductivity or Seebeck coefficient.", "The values without an axis are for grains of all orientations side by side.", "While one sign of carrier conducts, the coefficient depends on how the relaxation time changes with energy, and not on its length. The second set of values has scattering in proportion to the density of states, which in doped crystals missed measurements by more, nearly always falling short, and sometimes had the wrong sign.", "Doping only moves the Fermi level in the static crystal's bands, which is crude at 10²¹ per cm³. Phonon drag and polarons are left out, and whether the crystal can be so doped or so heated isn't calculated.", "The remaining notes are on the crystal's structure and ground state.", "In a wide-gap oxide of Ti, V, Nb, Ta, Mo or W, the gap in r²SCAN is typically 0 to 15% below the measured edge of absorption, by our tests."], "caution": "Some of these results are doubtful; see the notes after them.", "values": {"net_doping_per_cm3": [1e+18, 1e+19, 1e+20, 1e+21], "seebeck_coefficient_microvolt_per_K": {"300 K": [-618, -420, -228, -76], "600 K": [-717, -519, -324, -149], "900 K": [-782, -584, -387, -200]}, "seebeck_coefficient_with_scattering_by_density_of_states_microvolt_per_K": {"300 K": [-562, -365, -176, -23], "600 K": [-650, -452, -256, -73], "900 K": [-709, -511, -313, -123]}, "seebeck_coefficient_by_axis_microvolt_per_K": {"a": {"300 K": [-616, -418, -226, -77], "600 K": [-718, -520, -324, -151], "900 K": [-782, -584, -387, -200]}, "c": {"300 K": [-627, -430, -237, -73], "600 K": [-714, -516, -319, -136], "900 K": [-780, -582, -385, -199]}}, "conductivity_over_relaxation_time_1e18_per_ohm_m_s": {"300 K": [0.011, 0.11, 1.1, 8.5], "600 K": [0.008, 0.08, 0.78, 6.4], "900 K": [0.0055, 0.055, 0.54, 4.7]}, "conductivity_over_relaxation_time_by_axis_1e18_per_ohm_m_s": {"a": {"300 K": [0.014, 0.14, 1.4, 11], "600 K": [0.01, 0.1, 1.0, 8.1], "900 K": [0.0071, 0.071, 0.69, 6.0]}, "c": {"300 K": [0.0047, 0.047, 0.47, 4.1], "600 K": [0.0036, 0.036, 0.35, 2.8], "900 K": [0.0024, 0.024, 0.24, 2.0]}}, "fermi_level_above_the_conduction_band_bottom_eV": {"300 K": [-0.12, -0.06, 0.0, 0.12], "600 K": [-0.31, -0.19, -0.07, 0.08], "900 K": [-0.53, -0.35, -0.17, 0.02]}, "conductivity_mass_in_electron_masses": {"300 K": [2.6, 2.6, 2.7, 3.3], "600 K": [3.5, 3.5, 3.6, 4.4], "900 K": [5.1, 5.1, 5.2, 6.0]}, "seebeck_mass_in_electron_masses": {"300 K": [2.6, 2.6, 2.6, 2.6], "600 K": [2.8, 2.8, 2.9, 3.0], "900 K": [3.1, 3.1, 3.1, 3.2]}, "highest_power_factor_over_relaxation_time_1e10_W_per_m_K2_s": {"300 K": 6.4, "600 K": 14, "900 K": 19}, "doping_at_that_power_factor_per_cm3": {"300 K": 3e+20, "600 K": 8e+20, "900 K": 1e+21}, "seebeck_coefficient_at_that_power_factor_microvolt_per_K": {"300 K": -150, "600 K": -161, "900 K": -200}, "gap_of_these_bands_eV": 5.24}, "structure": {"origin_choice": 2, "cell": {"a": 5.411, "c": 11.987}, "sites": [["Sr", "4a", 0, 0.25, 0.125], ["Mo", "4b", 0, 0.25, 0.625], ["O", "16f", 0.138, 0.0137, 0.7065]], "relaxed_in": "r²SCAN", "starting_structure": "a measured one from the Crystallography Open Database"}, "ground_state": {"method": "r²SCAN", "program": "dft", "energy_above_hull_meV_per_atom": 0, "magnetic_order": "none"}, "notes_on_the_results": {"notes": ["The bands are r²SCAN's, corrected by a fit to HSE06's own levels at 38 k-points. Near the edges the fit misses a point that is left out of it by about 1 meV, on average.", "The bands have a gap of 5.24 eV, against a gap of 4.16 eV in r²SCAN with spin–orbit coupling.", "Within 0.3 eV of their bottom, the conduction bands have minima at Γ (one valley) and at the zone-boundary point k = (0.5, 0.5, 0) (2 valleys, 0.27 eV higher). Here k is in the reciprocal axes of the conventional cell. Valleys with a barrier of under 15 meV between them count as one.", "The highest power factor is sought among the dopings of 10¹⁷ to 10²¹ per cm³ that give the coefficient the carriers' own sign, and leave the Fermi level within 0.5 eV of the gap. At 900 K it is still rising at one of those limits.", "The remaining notes are on the crystal's structure and ground state.", "Learned potentials relaxed some other structures of this formula and put them higher, and DFT didn't calculate them, so one may still be lower."]}, "run_times": {"this_property": ["r²SCAN+SOC single point with band energies, 3 runs (12 atoms, 75 k-points): from 11 s (bands at 6 k-points) to 18 s (bands at 50 k-points) on 16 vCPUs (AMD EPYC), summing to 44 s.", "Gaussian-process model of a hybrid's correction to the bands, 3 runs: 1 s each on 4 vCPUs (Intel Xeon), summing to 3 s.", "HSE06+SOC single point with band energies, 2 runs (12 atoms, 3×3×3 k-mesh, light settings): 3.1 min (bands at 14 k-points) and 3.6 min (bands at 18 k-points) on 16 vCPUs (AMD EPYC).", "BoltzTraP2, band interpolation and Boltzmann transport (12 atoms, 13 bands, 60 irreducible k-points): 5 s on 4 vCPUs (Intel Xeon).", "BoltzTraP2, band interpolation and search for valleys (12 atoms, 13 bands, 60 irreducible k-points): 2 s on 4 vCPUs (Intel Xeon).", "Together these used 2.0 vCPU-hours."]}}